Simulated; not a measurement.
{"formula": "BP", "space_group": "P6_3mc", "property": "Seebeck coefficient against doping and temperature", "of": {"carriers": "holes"}, "method": {"name": "Boltzmann equation at a constant relaxation time, on HSE06's bands with spin–orbit coupling, as our own script fitted them to its levels and r²SCAN's", "program": "The DFT code and BoltzTraP2 26.3.1"}, "notes": ["BoltzTraP2 interpolated the bands from 253 k-points that symmetry leaves distinct, and misses further points near the edges by about 1 meV.", "Each mass is that of one parabolic band with as many holes and the same conductivity or Seebeck coefficient.", "The values without an axis are for grains of all orientations side by side.", "While one sign of carrier conducts, the coefficient depends on how the relaxation time changes with energy, and not on its length. The second set of values has scattering in proportion to the density of states, which in doped crystals missed measurements by more, nearly always falling short, and sometimes had the wrong sign.", "The highest power factor is sought among the dopings of 10¹⁷ to 10²¹ per cm³ that give the coefficient the carriers' own sign, and leave the Fermi level within 0.5 eV of the gap.", "Doping only moves the Fermi level in the static crystal's bands, which is crude at 10²¹ per cm³. Phonon drag and polarons are left out, and whether the crystal can be so doped or so heated isn't calculated.", "The remaining notes are on the crystal's structure and ground state.", "A real form can lie above another if it is made at high pressure or temperature. DFT can also misrank two forms, as r²SCAN puts rutile above anatase, and hcp Co above bcc.", "The gap in r²SCAN is typically 20 to 30% too narrow, by our tests."], "caution": "Some of these results are doubtful; see the notes after them.", "structure": {"cell": {"a": 3.191, "c": 5.295}, "sites": [["B", "2b", "1/3", "2/3", 0], ["P", "2b", "1/3", "2/3", 0.3742]], "relaxed_in": "r²SCAN", "starting_structure": "a calculated one from the Materials Project"}, "values": {"net_doping_per_cm3": [1e+18, 1e+19, 1e+20, 1e+21], "seebeck_coefficient_microvolt_per_K": {"300 K": [433, 244, 90, null], "600 K": [532, 336, 155, null], "900 K": [587, 390, 202, 71]}, "seebeck_coefficient_with_scattering_by_density_of_states_microvolt_per_K": {"300 K": [351, 177, 60, null], "600 K": [468, 276, 113, null], "900 K": [528, 333, 153, 29]}, "seebeck_coefficient_by_axis_microvolt_per_K": {"a": {"300 K": [434, 246, 91, null], "600 K": [533, 337, 156, null], "900 K": [588, 390, 201, 65]}, "c": {"300 K": [431, 241, 88, null], "600 K": [529, 332, 153, null], "900 K": [586, 389, 202, 85]}}, "conductivity_over_relaxation_time_1e18_per_ohm_m_s": {"300 K": [0.064, 0.63, 6.4, null], "600 K": [0.063, 0.63, 6.3, null], "900 K": [0.062, 0.62, 6.2, 56]}, "conductivity_over_relaxation_time_by_axis_1e18_per_ohm_m_s": {"a": {"300 K": [0.07, 0.7, 7.1, null], "600 K": [0.071, 0.71, 7.1, null], "900 K": [0.07, 0.7, 7.0, 61]}, "c": {"300 K": [0.05, 0.5, 4.8, null], "600 K": [0.049, 0.48, 4.7, null], "900 K": [0.047, 0.47, 4.7, 46]}}, "undoped_seebeck_coefficient_microvolt_per_K": {"900 K": -184}, "undoped_seebeck_coefficient_with_scattering_by_density_of_states_microvolt_per_K": {"900 K": -133}, "undoped_seebeck_coefficient_by_axis_microvolt_per_K": {"a": {"900 K": -79}, "c": {"900 K": -398}}, "undoped_conductivity_over_relaxation_time_1e18_per_ohm_m_s": {"900 K": 0.00017}, "undoped_conductivity_over_relaxation_time_by_axis_1e18_per_ohm_m_s": {"a": {"900 K": 0.00018}, "c": {"900 K": 0.00017}}, "undoped_carriers_of_each_sign_per_cm3": {"900 K": 1200000000000000.0}, "fermi_level_below_the_valence_band_top_eV": {"300 K": [-0.06, 0.01, 0.12, null], "600 K": [-0.18, -0.05, 0.11, null], "900 K": [-0.32, -0.14, 0.07, 0.49]}, "conductivity_mass_in_electron_masses": {"300 K": [0.44, 0.44, 0.44, null], "600 K": [0.45, 0.45, 0.45, null], "900 K": [0.45, 0.45, 0.45, 0.5]}, "seebeck_mass_in_electron_masses": {"300 K": [0.63, 0.65, 0.68, null], "600 K": [0.67, 0.68, 0.69, null], "900 K": [0.69, 0.69, 0.7, 0.81]}, "highest_power_factor_over_relaxation_time_1e10_W_per_m_K2_s": {"300 K": 5.4, "600 K": 15, "900 K": 29}, "doping_at_that_power_factor_per_cm3": {"300 K": 6e+19, "600 K": 1e+20, "900 K": 3e+20}, "seebeck_coefficient_at_that_power_factor_microvolt_per_K": {"300 K": 122, "600 K": 130, "900 K": 127}, "gap_of_these_bands_eV": 1.69}, "ground_state": {"method": "r²SCAN", "program": "dft", "energy_above_hull_meV_per_atom": 14, "magnetic_order": "none"}, "notes_on_the_results": {"notes": ["The bands are r²SCAN's, corrected by a fit to HSE06's own levels at 72 k-points. Near the edges the fit misses a point that is left out of it by about 1 meV, on average.", "The bands have a gap of 1.69 eV, against a gap of 1.18 eV in r²SCAN with spin–orbit coupling.", "Within 0.3 eV of their top, the valence bands have maxima at Γ (one valley) and at Γ (one valley, 0.03 eV lower).", "The undoped values hang on the gap, and the coefficient above all on the assumption that electrons and holes have the same relaxation time. At 900 K they hold only for a perfect crystal, since a real one's defects can outnumber so few carriers. At 900 K the coefficient can be tens of μV/K off, since the sums count no state over 18 kT from the Fermi level. At 300 and 600 K the gap is too wide for the sums to give them.", "A null Seebeck coefficient at one doping is where the Fermi level would lie over 0.5 eV beyond the gap, which wasn't calculated.", "The remaining notes are on the crystal's structure and ground state.", "The crystal lies 14 meV per atom above another structure of this formula, a measured one (COD 9008835) in space group F-43m."], "on_the_method": {"known_error": "In our only tests with gaps over 1 eV in r²SCAN, on three oxides and TiCoSb, whose gaps reach 2.2 eV, it fell short of all 14 measured coefficients, typically by a third."}}, "run_times": {"this_property": ["r²SCAN+SOC single point with band energies, 4 runs (4 atoms, 245 k-points): from 7 s (bands at 24 k-points) to 15 s (bands at 130 k-points) on 4 vCPUs, summing to 45 s.", "Gaussian-process model of a hybrid's correction to the bands, 3 runs: 1 to 2 s each on 4 vCPUs (AMD EPYC), summing to 4 s.", "HSE06+SOC single point with band energies, 2 runs (4 atoms, 196 k-points, light settings): 18 s (bands at 20 k-points) and 25 s (bands at 28 k-points) on 16 vCPUs (AMD EPYC).", "BoltzTraP2, band interpolation and Boltzmann transport (4 atoms, 8 bands, 253 irreducible k-points): 9 s on 4 vCPUs (AMD EPYC).", "BoltzTraP2, band interpolation and search for valleys (4 atoms, 8 bands, 253 irreducible k-points): 5 s on 4 vCPUs (AMD EPYC).", "Together these used 16 vCPU-minutes."]}}